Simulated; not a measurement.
{"formula": "Sr6NiIr", "space_group": "C2/m", "property": "magnetic ground state among collinear orders", "method": {"name": "r²SCAN+rVV10", "program": "dft", "known_error": "On metals of V to Ni other than oxides and halides in our tests, it told rightly whether a magnet has a net moment or is an antiferromagnet in 82 of 96, made strong magnets' net moments 14% too large on average, and gave moments to 13 of 22 that have no magnetic order. Its competing phases and elements may have used any of our builds. Put on one zero, their energies agreed within 0.13 meV per atom in nine of ten, but about one magnetic run in fifty ended in another state."}, "notes": ["The moments are spins alone, and a site's is that within a sphere whose radius is about 0.4 of its atom's shortest bond.", "Moments that are too large can reverse the polarisation's sign, as they do in iron.", "The values leave out spin–orbit coupling.", "In our tests, without rVV10, r²SCAN made most magnetic metals' net moments too large, a few by over half. A weak moment can be several times too large, and even a large one may not be real."], "caution": "Some of these results are doubtful; see the notes after them.", "values": {"magnetic_order": "ferromagnetic", "kind_of_order_is_decided_in_this_method": false, "net_moment_μB_per_formula_unit": 0.09, "magnetisation_T": 0.003, "site_moments_μB": {"Ni": 0.11}, "spin_polarisation_at_fermi_level_percent": -2, "list_of_orders": [{"order": "parallel spins", "energy_meV_per_magnetic_atom": 0}, {"order": "no moments", "energy_meV_per_magnetic_atom": 4.2}]}, "structure": {"cell": {"a": 7.331, "b": 12.716, "c": 7.327, "beta": 107.37}, "sites": [["Sr", "4i", 0.2513, 0, 0.7471], ["Sr", "8j", 0.2461, 0.3438, 0.7482], ["Ni", "2a", 0, 0, 0], ["Ir", "2d", 0, 0.5, 0.5]], "relaxed_in": "r²SCAN+rVV10", "starting_structure": "a calculated one from the Alexandria database"}, "ground_state": {"method": "r²SCAN+rVV10", "program": "dft", "energy_above_hull_meV_per_atom": 89}, "notes_on_the_results": {"notes": ["By their coarse meshes of k-points, the list's energies can be several meV off.", "The polarisation is averaged over about 0.1 eV, and is negative since it favours the minority spin.", "The magnetic order is undecided, since no order with opposed spins was tried. The values are for parallel spins. DFT often gives a metal weak moments that the real one lacks, so this one's may not be real.", "This is the lowest state found from two collinear starts. The list's distances and energies, per Ni, are from rougher runs with fewer k-points, on the structure relaxed from parallel spins. With the two compared states relaxed and with the full k-points, the best other state lies 4.9 meV per Ni higher."]}}